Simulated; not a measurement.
{"formula": "CaNbO4", "space_group": "P-1", "property": "Seebeck coefficient against doping and temperature", "of": {"carriers": "electrons"}, "method": {"name": "Boltzmann equation at a constant relaxation time, on HSE06's bands with spin–orbit coupling, as our own script fitted them to its levels and r²SCAN's", "program": "The DFT code and BoltzTraP2 26.3.1", "known_error": "In our only tests with gaps over 1 eV in r²SCAN, on three oxides and TiCoSb, whose gaps reach 2.2 eV, it fell short of all 14 measured coefficients, typically by a third."}, "notes": ["BoltzTraP2 interpolated the bands from 354 k-points that symmetry leaves distinct, and misses further points near the edges by about 1 meV.", "Each mass is that of one parabolic band with as many electrons and the same conductivity or Seebeck coefficient.", "The values without an axis are for grains of all orientations side by side. In so low a symmetry the axes are the conductivity's principal ones, which are found anew at each doping and temperature.", "While one sign of carrier conducts, the coefficient depends on how the relaxation time changes with energy, and not on its length. The second set of values has scattering in proportion to the density of states, which in doped crystals missed measurements by more, nearly always falling short, and sometimes had the wrong sign.", "Doping only moves the Fermi level in the static crystal's bands, which is crude at 10²¹ per cm³. Phonon drag and polarons are left out, and whether the crystal can be so doped or so heated isn't calculated.", "The remaining notes are on the crystal's structure and ground state.", "In a wide-gap oxide of Ti, V, Nb, Ta, Mo or W, the gap in r²SCAN is typically 0 to 15% below the measured edge of absorption, by our tests."], "caution": "Some of these results are doubtful; see the notes after them.", "values": {"net_doping_per_cm3": [1e+18, 1e+19, 1e+20, 1e+21], "seebeck_coefficient_microvolt_per_K": {"300 K": [-678, -480, -284, -106], "600 K": [-754, -556, -358, -166], "900 K": [-796, -598, -400, -204]}, "seebeck_coefficient_with_scattering_by_density_of_states_microvolt_per_K": {"300 K": [-618, -420, -228, -61], "600 K": [-702, -504, -306, -115], "900 K": [-750, -552, -353, -158]}, "seebeck_coefficient_by_axis_microvolt_per_K": {"best conducting": {"300 K": [-685, -487, -292, -116], "600 K": [-762, -564, -366, -173], "900 K": [-800, -602, -404, -207]}, "second": {"300 K": [-670, -472, -276, -92], "600 K": [-741, -542, -345, -151], "900 K": [-784, -586, -388, -192]}, "third": {"300 K": [-670, -472, -277, -103], "600 K": [-754, -556, -358, -169], "900 K": [-804, -606, -408, -215]}}, "conductivity_over_relaxation_time_1e18_per_ohm_m_s": {"300 K": [0.01, 0.1, 1.0, 8.8], "600 K": [0.0073, 0.072, 0.71, 6.2], "900 K": [0.005, 0.049, 0.49, 4.4]}, "conductivity_over_relaxation_time_by_axis_1e18_per_ohm_m_s": {"best conducting": {"300 K": [0.016, 0.16, 1.6, 14], "600 K": [0.012, 0.12, 1.2, 11], "900 K": [0.0084, 0.084, 0.83, 7.6]}, "second": {"300 K": [0.011, 0.11, 1.1, 8.6], "600 K": [0.0069, 0.069, 0.68, 5.6], "900 K": [0.0044, 0.044, 0.44, 3.8]}, "third": {"300 K": [0.0043, 0.042, 0.41, 3.4], "600 K": [0.0028, 0.028, 0.28, 2.4], "900 K": [0.002, 0.02, 0.2, 1.8]}}, "fermi_level_above_the_conduction_band_bottom_eV": {"300 K": [-0.14, -0.08, -0.02, 0.07], "600 K": [-0.35, -0.23, -0.11, 0.03], "900 K": [-0.58, -0.4, -0.22, -0.03]}, "conductivity_mass_in_electron_masses": {"300 K": [2.7, 2.7, 2.7, 3.2], "600 K": [3.9, 3.9, 3.9, 4.5], "900 K": [5.7, 5.7, 5.8, 6.4]}, "seebeck_mass_in_electron_masses": {"300 K": [4.2, 4.2, 4.2, 3.9], "600 K": [3.8, 3.8, 3.8, 3.5], "900 K": [3.5, 3.5, 3.5, 3.3]}, "highest_power_factor_over_relaxation_time_1e10_W_per_m_K2_s": {"300 K": 12, "600 K": 17, "900 K": 18}, "doping_at_that_power_factor_per_cm3": {"300 K": 5e+20, "600 K": 8e+20, "900 K": 1e+21}, "seebeck_coefficient_at_that_power_factor_microvolt_per_K": {"300 K": -162, "600 K": -187, "900 K": -204}, "gap_of_these_bands_eV": 4.7}, "structure": {"cell": {"a": 5.289, "b": 5.408, "c": 6.408, "alpha": 70.84, "beta": 78.31, "gamma": 83.44}, "sites": [["Ca", "2i", 0.2029, 0.4249, 0.235], ["Nb", "2i", 0.2723, 0.0827, 0.8496], ["O", "2i", 0.0158, 0.8058, 0.9269], ["O", "2i", 0.1766, 0.3476, 0.6175], ["O", "2i", 0.4873, 0.0544, 0.3848], ["O", "2i", 0.4966, 0.7532, 0.041]], "relaxed_in": "r²SCAN", "starting_structure": "a calculated one from the Alexandria database"}, "ground_state": {"method": "r²SCAN", "program": "dft", "energy_above_hull_meV_per_atom": 67, "magnetic_order": "none"}, "notes_on_the_results": {"notes": ["The bands are r²SCAN's, corrected by a fit to HSE06's own levels at 53 k-points. Near the edges the fit misses a point that is left out of it by about 4 meV, on average.", "The bands have a gap of 4.70 eV, against a gap of 3.53 eV in r²SCAN with spin–orbit coupling.", "Within 0.3 eV of their bottom, the conduction bands have minima at a point near k = (−0.32, 0.26, 0.45) (2 valleys) and at a point near k = (−0.14, 0.08, 0.48) (2 valleys, 0.19 eV higher). Here k is in the reciprocal axes of the conventional cell. Valleys with a barrier of under 15 meV between them count as one.", "The highest power factor is sought among the dopings of 10¹⁷ to 10²¹ per cm³ that give the coefficient the carriers' own sign, and leave the Fermi level within 0.5 eV of the gap. At 900 K it is still rising at one of those limits."]}, "run_times": {"this_property": ["r²SCAN+SOC single point with band energies, 6 runs (12 atoms, 60 k-points): from 10 s (bands at 14 k-points) to 31 s (bands at 122 k-points) on 16 vCPUs (AMD EPYC), summing to 2.1 min.", "Gaussian-process model of a hybrid's correction to the bands, 3 runs: 2 to 3 s each on 4 vCPUs (AMD EPYC), summing to 8 s.", "HSE06+SOC single point with band energies, 2 runs (12 atoms, 24 k-points, light settings): 59 s (bands at 17 k-points) and 82 s (bands at 22 k-points) on 16 vCPUs (AMD EPYC).", "BoltzTraP2, band interpolation and Boltzmann transport (12 atoms, 9 bands, 354 irreducible k-points): 5 s on 4 vCPUs (AMD EPYC).", "BoltzTraP2, band interpolation and search for valleys (12 atoms, 9 bands, 354 irreducible k-points): 2 s on 4 vCPUs (AMD EPYC).", "Together these used 72 vCPU-minutes."]}}